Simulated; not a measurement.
{"series": "added HX (7.5 per nm², or 4 for each (1×1) cell of the unreconstructed face), on bare 4H-SiC(11-20)", "what_changes": "the halogen X", "about": "These values are gathered from the members' own records, and the series may have further members that aren't given here. A pair of members is compared in the methods that have both. The methods disagree on it if two put it in opposite orders, each by more than any stated margin, and it's otherwise too close to tell if one is within that margin. Signs are counted likewise. A percentage is null where the mean size is within the margin. Agreement between methods doesn't show that they're right.", "quantities": [{"quantity": "the mean energy of HX(g) → HX(surface, split or whole), in eV", "methods_and_checks": ["r²SCAN+rVV10, on the lowest structures that a search on learned potentials and DFT's relaxations found. A mean or a change counts from the starting surface. RPBE, rev-vdW-DF2 and HSE06 are single points on the r²SCAN+rVV10 structures and lattice, and of those only rev-vdW-DF2 has dispersion. The cell keeps the untreated lattice, so a modified layer can be strained. Energies have no zero-point, thermal or spin–orbit terms, and none is a barrier. Against measurements, r²SCAN+rVV10 overbound atoms on metals by a mean 12% of their bonds (28% for halogens), where RPBE erred by 5%, and its shifts of levels were off by 38%. Both missed our marks. No binding energy was checked on a semiconductor."], "members": [{"member": "F", "note": "The added atoms lie on the surface, and break none of its back bonds. Still whole: 0 of the 8 HF.", "r²SCAN+rVV10": -4.1, "RPBE": -3.4, "rev-vdW-DF2": -3.8, "HSE06": -3.86}, {"member": "Cl", "note": "The added atoms lie on the surface, and break none of its back bonds. Still whole: 0 of the 8 HCl.", "r²SCAN+rVV10": -3.49, "RPBE": -2.67, "rev-vdW-DF2": -3.26, "HSE06": -3.21}, {"member": "Br", "note": "The added atoms lie on the surface, and break none of its back bonds. Still whole: 0 of the 8 HBr.", "r²SCAN+rVV10": -3.35, "RPBE": -2.47, "rev-vdW-DF2": -3.12, "HSE06": -3.04}], "agreement": {"margin": 0.03, "all methods": {"on_each_member's_sign": {"agree": 3, "disagree": 0}, "on_each_pair's_order": {"agree": 3, "disagree": 0}}, "RPBE against r²SCAN+rVV10": {"on_each_member's_sign": {"agree": 3, "disagree": 0}, "on_each_pair's_order": {"agree": 3, "disagree": 0}, "mean_difference": 0.8, "mean_absolute_difference_as_percent_of_the_mean_size": 21.9, "mean_absolute_difference_in_changes_between_members_as_percent_of_their_mean_size": 24.0}, "rev-vdW-DF2 against r²SCAN+rVV10": {"on_each_member's_sign": {"agree": 3, "disagree": 0}, "on_each_pair's_order": {"agree": 3, "disagree": 0}, "mean_difference": 0.253, "mean_absolute_difference_as_percent_of_the_mean_size": 6.9, "mean_absolute_difference_in_changes_between_members_as_percent_of_their_mean_size": 9.3}, "HSE06 against r²SCAN+rVV10": {"on_each_member's_sign": {"agree": 3, "disagree": 0}, "on_each_pair's_order": {"agree": 3, "disagree": 0}, "mean_difference": 0.277, "mean_absolute_difference_as_percent_of_the_mean_size": 7.6, "mean_absolute_difference_in_changes_between_members_as_percent_of_their_mean_size": 9.3}}}, {"quantity": "the rise of the vacuum level over the slab's inside, in eV", "methods_and_checks": ["r²SCAN+rVV10, on the lowest structures that a search on learned potentials and DFT's relaxations found. A mean or a change counts from the starting surface. RPBE, rev-vdW-DF2 and HSE06 are single points on the r²SCAN+rVV10 structures and lattice, and of those only rev-vdW-DF2 has dispersion. The cell keeps the untreated lattice, so a modified layer can be strained. Energies have no zero-point, thermal or spin–orbit terms, and none is a barrier. Against measurements, r²SCAN+rVV10 overbound atoms on metals by a mean 12% of their bonds (28% for halogens), where RPBE erred by 5%, and its shifts of levels were off by 38%. Both missed our marks. No binding energy was checked on a semiconductor."], "members": [{"member": "F", "r²SCAN+rVV10": 0.37, "RPBE": 0.4, "rev-vdW-DF2": 0.35, "HSE06": 0.52}, {"member": "Cl", "r²SCAN+rVV10": 0.42, "RPBE": 0.44, "rev-vdW-DF2": 0.36, "HSE06": 0.52}, {"member": "Br", "r²SCAN+rVV10": 0.35, "RPBE": 0.32, "rev-vdW-DF2": 0.25, "HSE06": 0.43}], "agreement": {"margin": 0.03, "all methods": {"on_each_member's_sign": {"agree": 3, "disagree": 0}, "on_each_pair's_order": {"agree": 1, "disagree": 0, "too_close_to_tell": 2}}, "RPBE against r²SCAN+rVV10": {"on_each_member's_sign": {"agree": 3, "disagree": 0}, "on_each_pair's_order": {"agree": 2, "disagree": 0, "too_close_to_tell": 1}, "mean_difference": 0.00667, "mean_absolute_difference_as_percent_of_the_mean_size": 7.0, "mean_absolute_difference_in_changes_between_members_as_percent_of_their_mean_size": 85.7}, "rev-vdW-DF2 against r²SCAN+rVV10": {"on_each_member's_sign": {"agree": 3, "disagree": 0}, "on_each_pair's_order": {"agree": 1, "disagree": 0, "too_close_to_tell": 2}, "mean_difference": -0.06, "mean_absolute_difference_as_percent_of_the_mean_size": 15.8, "mean_absolute_difference_in_changes_between_members_as_percent_of_their_mean_size": 114.3}, "HSE06 against r²SCAN+rVV10": {"on_each_member's_sign": {"agree": 3, "disagree": 0}, "on_each_pair's_order": {"agree": 1, "disagree": 0, "too_close_to_tell": 2}, "mean_difference": 0.11, "mean_absolute_difference_as_percent_of_the_mean_size": 28.9, "mean_absolute_difference_in_changes_between_members_as_percent_of_their_mean_size": 100.0}}}, {"quantity": "the energy to take off SiX(g), in eV", "methods_and_checks": ["r²SCAN+rVV10. Each value is one local removal from the lowest structure that a search found, with ligands from within 5 Å. What stays behind was only relaxed, so a value is an upper bound, and can jump by several eV between members with the atom that was within reach and how well its hole heals. All the methods share those structures, so their agreement doesn't make such a jump a trend in etching. None has been checked against a measurement. RPBE, rev-vdW-DF2 and HSE06 are single points on the r²SCAN+rVV10 structures and lattice, and of those only rev-vdW-DF2 has dispersion. The cell keeps the untreated lattice, so a modified layer can be strained. Energies have no zero-point, thermal or spin–orbit terms, and none is a barrier."], "members": [{"member": "F", "note": "Bonds cut: 3 C–Si. It had 1 of its 1 ligand already.", "r²SCAN+rVV10": 9.42, "RPBE": 7.77, "rev-vdW-DF2": 8.71, "HSE06": 9.05}, {"member": "Cl", "note": "Bonds cut: 3 C–Si. It had 1 of its 1 ligand already.", "r²SCAN+rVV10": 8.71, "RPBE": 6.77, "rev-vdW-DF2": 8.09, "HSE06": 8.21}, {"member": "Br", "note": "Bonds cut: 3 C–Si. It had 1 of its 1 ligand already.", "r²SCAN+rVV10": 8.28, "RPBE": 6.23, "rev-vdW-DF2": 7.67, "HSE06": 7.74}], "agreement": {"margin": 0.03, "all methods": {"on_each_member's_sign": {"agree": 3, "disagree": 0}, "on_each_pair's_order": {"agree": 3, "disagree": 0}}, "RPBE against r²SCAN+rVV10": {"on_each_member's_sign": {"agree": 3, "disagree": 0}, "on_each_pair's_order": {"agree": 3, "disagree": 0}, "mean_difference": -1.88, "mean_absolute_difference_as_percent_of_the_mean_size": 21.4, "mean_absolute_difference_in_changes_between_members_as_percent_of_their_mean_size": 35.1}, "rev-vdW-DF2 against r²SCAN+rVV10": {"on_each_member's_sign": {"agree": 3, "disagree": 0}, "on_each_pair's_order": {"agree": 3, "disagree": 0}, "mean_difference": -0.647, "mean_absolute_difference_as_percent_of_the_mean_size": 7.3, "mean_absolute_difference_in_changes_between_members_as_percent_of_their_mean_size": 8.8}, "HSE06 against r²SCAN+rVV10": {"on_each_member's_sign": {"agree": 3, "disagree": 0}, "on_each_pair's_order": {"agree": 3, "disagree": 0}, "mean_difference": -0.47, "mean_absolute_difference_as_percent_of_the_mean_size": 5.3, "mean_absolute_difference_in_changes_between_members_as_percent_of_their_mean_size": 14.9}}}, {"quantity": "the energy to take off SiX₄(g), in eV", "methods_and_checks": ["r²SCAN+rVV10. Each value is one local removal from the lowest structure that a search found, with ligands from within 5 Å. What stays behind was only relaxed, so a value is an upper bound, and can jump by several eV between members with the atom that was within reach and how well its hole heals. All the methods share those structures, so their agreement doesn't make such a jump a trend in etching. None has been checked against a measurement. RPBE, rev-vdW-DF2 and HSE06 are single points on the r²SCAN+rVV10 structures and lattice, and of those only rev-vdW-DF2 has dispersion. The cell keeps the untreated lattice, so a modified layer can be strained. Energies have no zero-point, thermal or spin–orbit terms, and none is a barrier."], "members": [{"member": "F", "note": "Bonds cut: 3 C–Si and 3 Si–F. It had 1 of its 4 ligands, and took 3 from other atoms.", "r²SCAN+rVV10": 9.96, "RPBE": 8.21, "rev-vdW-DF2": 9.42, "HSE06": 9.6}, {"member": "Cl", "note": "Bonds cut: 3 C–Si and 3 Si–Cl. It had 1 of its 4 ligands, and took 3 from other atoms.", "r²SCAN+rVV10": 9.48, "RPBE": 6.65, "rev-vdW-DF2": 8.99, "HSE06": 8.66}, {"member": "Br", "note": "Bonds cut: 3 C–Si and 3 Si–Br. It had 1 of its 4 ligands, and took 3 from other atoms.", "r²SCAN+rVV10": 8.74, "RPBE": 5.53, "rev-vdW-DF2": 8.23, "HSE06": 7.75}], "agreement": {"margin": 0.03, "all methods": {"on_each_member's_sign": {"agree": 3, "disagree": 0}, "on_each_pair's_order": {"agree": 3, "disagree": 0}}, "RPBE against r²SCAN+rVV10": {"on_each_member's_sign": {"agree": 3, "disagree": 0}, "on_each_pair's_order": {"agree": 3, "disagree": 0}, "mean_difference": -2.6, "mean_absolute_difference_as_percent_of_the_mean_size": 27.6, "mean_absolute_difference_in_changes_between_members_as_percent_of_their_mean_size": 119.7}, "rev-vdW-DF2 against r²SCAN+rVV10": {"on_each_member's_sign": {"agree": 3, "disagree": 0}, "on_each_pair's_order": {"agree": 3, "disagree": 0}, "mean_difference": -0.513, "mean_absolute_difference_as_percent_of_the_mean_size": 5.5, "mean_absolute_difference_in_changes_between_members_as_percent_of_their_mean_size": 4.1}, "HSE06 against r²SCAN+rVV10": {"on_each_member's_sign": {"agree": 3, "disagree": 0}, "on_each_pair's_order": {"agree": 3, "disagree": 0}, "mean_difference": -0.723, "mean_absolute_difference_as_percent_of_the_mean_size": 7.7, "mean_absolute_difference_in_changes_between_members_as_percent_of_their_mean_size": 51.6}}}, {"quantity": "the energy to take off CX₄(g), in eV", "methods_and_checks": ["r²SCAN+rVV10. Each value is one local removal from the lowest structure that a search found, with ligands from within 5 Å. What stays behind was only relaxed, so a value is an upper bound, and can jump by several eV between members with the atom that was within reach and how well its hole heals. All the methods share those structures, so their agreement doesn't make such a jump a trend in etching. None has been checked against a measurement. RPBE, rev-vdW-DF2 and HSE06 are single points on the r²SCAN+rVV10 structures and lattice, and of those only rev-vdW-DF2 has dispersion. The cell keeps the untreated lattice, so a modified layer can be strained. Energies have no zero-point, thermal or spin–orbit terms, and none is a barrier."], "members": [{"member": "F", "note": "Bonds cut: 4 Si–F, 3 C–Si and 1 C–H. It had none of its 4 ligands, and took 4 from other atoms.", "r²SCAN+rVV10": 14.11, "RPBE": 11.92, "rev-vdW-DF2": 13.23, "HSE06": 13.26}, {"member": "Cl", "note": "Bonds cut: 3 C–Si, 1 C–H and 4 Si–Cl. It had none of its 4 ligands, and took 4 from other atoms.", "r²SCAN+rVV10": 14.26, "RPBE": 11.2, "rev-vdW-DF2": 13.07, "HSE06": 13.22}, {"member": "Br", "note": "Bonds cut: 3 C–Si, 1 C–H and 4 Si–Br. It had none of its 4 ligands, and took 4 from other atoms.", "r²SCAN+rVV10": 11.23, "RPBE": 7.8, "rev-vdW-DF2": 10.21, "HSE06": 10.05}], "agreement": {"margin": 0.03, "all methods": {"on_each_member's_sign": {"agree": 3, "disagree": 0}, "on_each_pair's_order": {"agree": 2, "disagree": 1}}, "RPBE against r²SCAN+rVV10": {"on_each_member's_sign": {"agree": 3, "disagree": 0}, "on_each_pair's_order": {"agree": 2, "disagree": 1}, "mean_difference": -2.89, "mean_absolute_difference_as_percent_of_the_mean_size": 21.9, "mean_absolute_difference_in_changes_between_members_as_percent_of_their_mean_size": 40.9}, "rev-vdW-DF2 against r²SCAN+rVV10": {"on_each_member's_sign": {"agree": 3, "disagree": 0}, "on_each_pair's_order": {"agree": 2, "disagree": 1}, "mean_difference": -1.03, "mean_absolute_difference_as_percent_of_the_mean_size": 7.8, "mean_absolute_difference_in_changes_between_members_as_percent_of_their_mean_size": 10.2}, "HSE06 against r²SCAN+rVV10": {"on_each_member's_sign": {"agree": 3, "disagree": 0}, "on_each_pair's_order": {"agree": 2, "disagree": 1}, "mean_difference": -1.02, "mean_absolute_difference_as_percent_of_the_mean_size": 7.8, "mean_absolute_difference_in_changes_between_members_as_percent_of_their_mean_size": 10.9}}}]}